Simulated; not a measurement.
{"formula": "C3H14F5N", "space_group": "P-1", "property": "orbital make-up of the electronic states", "method": {"name": "r²SCAN+rVV10, with Löwdin's projections of the states", "program": "our DFT code", "known_error": "In our tests on 61 crystals, our DFT code and VASP agreed within 0.05 eV on a centre and 1 point on a share nine times in ten, but another choice of orbitals often changes a share by 10 to 60% of itself, and typically moves a centre by 0.1 eV, or by 0.3 for an early metal's d and 0.7 for a metal's p."}, "notes": ["Our DFT code projects the states on free atoms' orbitals, made orthogonal by Löwdin's method, and our own script averages over energy, so counts and shares are approximate.", "A shell's centre is the mean energy of the middle 80% of its filled states, over all its element's atoms, and its marks are the means around their 10% and 90% points. Its count includes its share of the bonds, so a formally empty shell has one too.", "Energies are from the valence-band top, and states are counted down to −12 eV. A shell may have gaps between its marks, so its centre is a mean and needn't be a level. Weight in a distant band can pull a mark far out, and the centre too.", "The shares of the highest filled and the lowest empty state are means over any states that are degenerate with them. Those within 0.3 eV can differ, since a flatter band nearby can outweigh that state.", "The rest of the states lies in shells that aren't named, such as most elements' outer s, or in no orbital, as between the atoms.", "The remaining notes are on the crystal's structure and ground state.", "In a crystal of molecules, the gap in r²SCAN+rVV10 was typically 35 to 45% narrower than by G₀W₀ in our tests."], "caution": "Some of these results are doubtful; see the notes after them.", "structure": {"cell": {"a": 6.116, "b": 6.58, "c": 9.887, "alpha": 84.34, "beta": 71.8, "gamma": 88.29}, "sites": [["C", "2i", 0.024, 0.1064, 0.2933], ["C", "2i", 0.1159, 0.5463, 0.7481], ["C", "2i", 0.2961, 0.378, 0.1606], ["H", "2i", 0, 0.0659, 0.1947], ["H", "2i", 0.0733, 0.3865, 0.7523], ["H", "2i", 0.0959, 0.3654, 0.3707], ["H", "2i", 0.1354, 0.5812, 0.849], ["H", "2i", 0.1316, 0.9235, 0.6168], ["H", "2i", 0.1674, 0.0226, 0.314], ["H", "2i", 0.2717, 0.5855, 0.6605], ["H", "2i", 0.2448, 0.9172, 0.9687], ["H", "2i", 0.279, 0.3333, 0.0613], ["H", "2i", 0.3022, 0.7037, 0.3908], ["H", "2i", 0.3259, 0.5415, 0.1522], ["H", "2i", 0.4338, 0.2921, 0.1872], ["H", "2i", 0.4038, 0.2097, 0.5308], ["H", "2i", 0.4293, 0.1418, 0.7894], ["N", "2i", 0.0768, 0.3283, 0.2765], ["F", "2i", 0.1413, 0.6569, 0.4233], ["F", "2i", 0.1416, 0.8065, 1.0148], ["F", "2i", 0.4115, 0.0874, 0.8914], ["F", "2i", 0.3719, 0.2073, 0.441], ["F", "2i", 0.4728, 0.225, 0.6567]], "relaxed_in": "r²SCAN+rVV10", "starting_structure": "a calculated one from the Materials Project"}, "values": {"filled_shells": {"C 2p": {"electrons_per_atom": 3.2, "centre_eV": -2.02, "lower_mark_eV": -4.8, "upper_mark_eV": -0.5}, "H 1s": {"electrons_per_atom": 0.6, "centre_eV": -3.6, "lower_mark_eV": -9.7, "upper_mark_eV": -0.7}, "N 2p": {"electrons_per_atom": 3.8, "centre_eV": -5.28, "lower_mark_eV": -10.3, "upper_mark_eV": -0.9}, "F 2p": {"electrons_per_atom": 5.6, "centre_eV": -1.34, "lower_mark_eV": -4.9, "upper_mark_eV": -0.2}}, "shares_within_0.3_eV_of_the_valence_band_top_percent": {"F 2p": 77, "C 2p": 13, "H 1s": 7, "N 2p": 3, "the rest": 1}, "shares_within_0.3_eV_of_the_conduction_band_bottom_percent": {"H 1s": 58, "C 2p": 3, "F 2p": 3, "N 2p": 1, "the rest": 35}, "shares_of_the_highest_filled_state_percent": {"F 2p": 85, "C 2p": 8, "H 1s": 4, "N 2p": 2, "the rest": 1}, "shares_of_the_lowest_empty_state_percent": {"H 1s": 59, "F 2p": 2, "C 2p": 2, "N 2p": 1, "the rest": 35}}, "ground_state": {"method": "r²SCAN+rVV10", "program": "our DFT code", "energy_above_hull_meV_per_atom": 66, "magnetic_order": "none"}, "notes_on_the_results": {"notes": ["What a shell has below the lowest energy that is counted, as in the 2s bands of N, O and F, is left out, so its count can be short. That limit may run through a band here, so the marks and centres of N 2p may depend on it.", "The remaining notes are on the crystal's structure and ground state.", "The crystal's relaxation moved far from the starting structure."]}, "run_times": {"this_property": ["Our DFT code, r²SCAN+rVV10 single point with density of states (46 atoms, 60 k-points, 540-point k-mesh for the density of states): 1.9 min on 16 vCPUs (Intel Xeon)."]}}